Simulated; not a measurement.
{"formula": "Na2MgGeSe4", "space_group": "I-42m", "property": "refractive index and optical absorption", "method": {"name": "r²SCAN by independent particles, moved to HSE06's gap, without excitons, local fields, phonons or spin–orbit coupling", "program": "dft", "known_error": "In our tests on 54 crystals with direct gaps over 1.2 eV, it missed the refractive index measured below the gap by 3% on average, while Abbe numbers were about a quarter too high, and absorption near the edge was often only half the measured."}, "notes": ["The onsets share the error of HSE06's gap. In our tests on 150 semiconductors to which it gave 1 to 4 eV, HSE06 missed the measured gap by 0.3 eV on average, and was up to about 1 eV too narrow in ionic ones.", "Coordinates of k are in the reciprocal axes of the conventional cell.", "The remaining notes are on the crystal's structure and ground state.", "The gap in r²SCAN is typically 20 to 30% too narrow, by our tests."], "values": {"refractive_index_at_long_wavelengths": 2.34, "electronic_permittivity": 5.48, "refractive_index_at_589_nm": 2.48, "refractive_index_at_589_nm_by_polarisation": {"across c": 2.43, "along c": 2.58}, "birefringence_at_long_wavelengths": 0.128, "birefringence_at_589_nm": 0.151, "abbe_number": null, "onset_of_direct_absorption_at_1_per_μm_eV": 3.36, "onset_above_band_gap_eV": 0.83, "onset_of_direct_absorption_at_10_per_μm_eV": 3.55, "direct_absorption_at_589_nm_per_μm": 0, "efficiency_of_an_ideal_solar_cell_0.5_μm_thick_by_direct_absorption_percent": 2.1}, "structure": {"cell": {"a": 7.603, "c": 6.588}, "sites": [["Na", "4c", 0, 0.5, 0], ["Mg", "2a", 0, 0, 0], ["Ge", "2b", 0, 0, 0.5], ["Se", "8i", 0.1735, 0.1735, 0.2775]], "relaxed_in": "r²SCAN", "starting_structure": "a calculated one from the Alexandria database"}, "ground_state": {"method": "r²SCAN", "program": "dft", "energy_above_hull_meV_per_atom": 19, "magnetic_order": "none"}, "notes_on_the_results": {"notes": ["Every transition is moved up by 0.55 eV, which makes the least direct gap 2.52 eV, as in HSE06. That is also its band gap.", "The transition across r²SCAN's least direct gap, at the zone-boundary point k = (1, 0, 0), is forbidden or nearly so: its Kane energy 2|p|²/m is under 0.01 eV. The first transition at that point whose mean Kane energy is 1 eV or more lies 2.42 eV higher.", "Direct absorption that is under 1 per μm, but can still matter in a thick piece, begins at the least direct gap of 2.52 eV.", "The polarisations' onsets lie close together: their spread, from where one reaches 1 per μm to where all do, is 0.05 eV.", "Up to 10 eV, the mean ε₂, smoothed by 0.1 eV, has peaks of 6.7 at 4.3 eV and 11 at 6.2 eV.", "The mean index rises by 0.1223 from 656 to 486 nm, for an Abbe number of 12.1, which doesn't count, since the crystal absorbs at or near those wavelengths.", "Sunlight (AM1.5G) offers 5.9 mA/cm² above the band gap of 2.52 eV, of which a film 500 nm thick on a mirror, with no reflection at its front, absorbs 1.1. With only the radiative loss of a perfect absorber with that gap, a film's efficiency would be 2.1%."]}, "run_times": {"this_property": ["HSE06 single point with band energies (8 atoms, 45 k-points, bands at 5 k-points): 29 s on 16 vCPUs (Intel Xeon).", "r²SCAN single point with independent-particle optics (8 atoms, 5×5×5 k-mesh, 89 bands, k·p interpolation between the k-points): 57 s on 4 vCPUs (Intel Xeon).", "r²SCAN single point with independent-particle optics (8 atoms, 5×5×5 k-mesh, 1 k-point for the optics, 15 empty bands): 19 s on 4 vCPUs (Intel Xeon).", "Together these used 13 vCPU-minutes."]}}